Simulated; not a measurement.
{"formula": "ErZnAsO", "space_group": "P4/nmm", "property": "band gap under pressure", "method": {"name": "r²SCAN, from cells of slightly less and more volume with the shape and atoms relaxed, at 0 K", "program": "our DFT code", "known_error": "In our tests of r²SCAN on nine mostly stiff crystals without moments, the gap's dE/d ln V was on average 1.0 eV from the measured one and its dE/dP 7 meV per GPa, though a soft crystal's error per GPa can be many times that; none of those tests used our PAW files with 4f in the core."}, "notes": ["With 4f held in the core, the band edges are those of the other electrons, and the real crystal may have a 4f level between them.", "The remaining notes are on the crystal's structure and ground state.", "Er is calculated as trivalent, with its 4f electrons held in the core, so their moment and levels are left out. Its PAW file is pslibrary's, regenerated with an added f projector that was set by agreement with VASP.", "The gap in r²SCAN is typically 20 to 30% too narrow, by our tests."], "caution": "Some of these results are doubtful; see the notes after them.", "structure": {"origin_choice": 2, "cell": {"a": 3.901, "c": 8.821}, "sites": [["Er", "2c", 0.25, 0.25, 0.3799], ["Zn", "2a", 0.75, 0.25, 0], ["As", "2c", 0.25, 0.25, 0.817], ["O", "2b", 0.75, 0.25, 0.5]], "relaxed_in": "r²SCAN", "starting_structure": "a calculated one from the Materials Project"}, "values": {"gap_slope_with_pressure_meV_per_GPa": 8.2, "gap_slope_with_log_volume_eV": -0.7, "least_direct_gap_slope_with_log_volume_eV": -0.56, "hydrostatic_bulk_modulus_GPa": 85.3}, "ground_state": {"method": "r²SCAN", "program": "our DFT code", "energy_above_hull_meV_per_atom": 0, "band_gap_eV": 1.56, "magnetic_order_without_4f_moments": "none"}, "notes_on_the_results": {"notes": ["With 2% less and more volume (steps of 0.02 in ln V), and the shape and atoms relaxed, the pressure changes by +1.78 and −1.63 GPa, which is a bulk modulus of 85.3 GPa. Each 1% of volume changes a by 0.26% and c by 0.47%.", "The r²SCAN gap changes by +13 meV when squeezed and by −15 meV when stretched, so dE/d ln V is −0.70 eV and dE/dP is 8.2 meV per GPa.", "The least direct gap changes by +10 meV when squeezed and by −12 meV when stretched, so its dE/d ln V is −0.56 eV and its dE/dP is 6.5 meV per GPa.", "A slope of under 1 eV in the volume is within the method's error, so even its sign is unsure."]}, "run_times": {"this_property": ["Our DFT code, r²SCAN relaxation in a fixed cell, 5 runs (8 atoms, 294 k-points): from 13 s (1 step) to 24 s (3 steps) on 4 vCPUs (AMD EPYC), summing to 95 s.", "Our DFT code, r²SCAN single point with band energies, 3 runs (8 atoms, bands at 26 k-points): from 8 s (72 k-points) to 9 s (64 k-points) on 4 vCPUs (AMD EPYC), summing to 25 s.", "Together these used 8.0 vCPU-minutes."]}}